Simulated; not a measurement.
{"formula": "Ta5NbW4", "space_group": "P4/mmm", "property": "Bader charges", "method": {"name": "r²SCAN, with Bader's analysis of the density", "program": "our DFT code", "known_error": "In our tests on over 100 crystals, our DFT code's and VASP's mean charges of an element differed by 0.01 e in the median, and by about 0.3 e at most, in perchlorates, where our DFT code's match a calculation with all the electrons."}, "notes": ["Sites are numbered by element in the order of the structure's list, and are given only where an element's atoms differ by 0.05 e or more.", "A Bader charge is not an oxidation state: in a salt it's usually smaller, and in an alloy it also counts how the atoms share the space.", "Our own script averages the atoms' charges, and gives any maximum of the density on a bond between two like atoms of a non-metal or metalloid to those atoms.", "Electrons between the atoms, as in an electride, count as an atom's unless the density has a maximum there.", "The values leave out spin–orbit coupling."], "structure": {"cell": {"a": 3.233, "c": 16.301}, "sites": [["Ta", "1a", 0, 0, 0], ["Ta", "2g", 0, 0, 0.1976], ["Ta", "2g", 0, 0, 0.3944], ["Nb", "1d", 0.5, 0.5, 0.5], ["W", "2h", 0.5, 0.5, 0.0988], ["W", "2h", 0.5, 0.5, 0.2975]], "relaxed_in": "r²SCAN", "starting_structure": "a calculated one from the Alexandria database"}, "values": {"mean_charges_e": {"Ta": 0.55, "Nb": 0.12, "W": -0.72}, "charges_of_unlike_sites_e": {"Ta1": 0.7, "Ta2": 0.7, "Ta3": 0.32}, "mean_basin_volumes_Å3": {"Ta": 15.4, "Nb": 17.0, "W": 19.1}}, "ground_state": {"method": "r²SCAN", "program": "our DFT code", "energy_above_hull_meV_per_atom": 12, "magnetic_order": "none"}, "run_times": {"this_property": ["Our DFT code, r²SCAN single point with Bader charges (10 atoms, 484 k-points): 31 s on 4 vCPUs (AMD EPYC)."]}}